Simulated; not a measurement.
{"formula": "Zn28In", "space_group": "I-43m", "property": "orbital make-up of the electronic states", "method": {"name": "r²SCAN, with Löwdin's projections of the states", "program": "our DFT code", "known_error": "In our tests on 61 crystals, our DFT code and VASP agreed within 0.05 eV on a centre and 1 point on a share nine times in ten, but another choice of orbitals often changes a share by 10 to 60% of itself, and typically moves a centre by 0.1 eV, or by 0.3 for an early metal's d and 0.7 for a metal's p."}, "notes": ["Our DFT code projects the states on free atoms' orbitals, made orthogonal by Löwdin's method, and our own script averages over energy, so counts and shares are approximate.", "A shell's centre is the mean energy of the middle 80% of its filled states, over all its element's atoms, and its marks are the means around their 10% and 90% points. Its count includes its share of the bonds, so a formally empty shell has one too.", "In our tests against measurement (in arXiv:1505.05245 and arXiv:2007.11150), r²SCAN put the d states of Zn and Cd 1.6 to 3.2 eV too high.", "Energies are from the Fermi level, and states are counted down to −17 eV. A shell may have gaps between its marks, so its centre is a mean and needn't be a level. Weight in a distant band can pull a mark far out, and the centre too.", "Densities of states are of both spins, and are converged to about 5%, except beside narrow peaks and in dips. Those at the Fermi level are averaged over about 0.1 eV, so beside a steep edge they take in its tail.", "These states are calculated without spin–orbit coupling, which would split In 5p."], "caution": "Some of these results are doubtful; see the notes after them.", "structure": {"cell": {"a": 9.523}, "sites": [["Zn", "8c", 0.1823, 0.1823, 0.1823], ["Zn", "24g", 0.097, 0.097, 0.7114], ["Zn", "24g", 0.1337, 0.1337, 0.4475], ["In", "2a", 0, 0, 0]], "relaxed_in": "r²SCAN", "starting_structure": "a calculated one from the Open Quantum Materials Database"}, "values": {"filled_shells": {"Zn 3d": {"electrons_per_atom": 10.0, "centre_eV": -7.89, "lower_mark_eV": -8.6, "upper_mark_eV": -7.3}, "In 5s": {"electrons_per_atom": 1.7, "centre_eV": -6.03, "lower_mark_eV": -9.8, "upper_mark_eV": -1.3}, "In 5p": {"electrons_per_atom": 3.3, "centre_eV": -4.34, "lower_mark_eV": -8.6, "upper_mark_eV": -1.3}}, "states_at_the_fermi_level_per_eV_per_atom": 0.26, "mean_states_per_eV_per_atom_in_ranges_from_the_fermi_level": {"−1.5 to 0 eV": 0.28, "−0.3 to 0 eV": 0.27, "0 to 0.3 eV": 0.28, "0 to 1.5 eV": 0.28}, "shares_at_the_fermi_level_percent": {"Zn 3d": 3, "In 5p": 3, "In 5s": 2, "the rest": 93}, "states_at_the_fermi_level_per_eV_per_atom_of_its_element": {"Zn 3d": 0.007, "In 5s": 0.12, "In 5p": 0.19}}, "ground_state": {"method": "r²SCAN", "program": "our DFT code", "energy_above_hull_meV_per_atom": 68, "magnetic_order": "none"}, "notes_on_the_results": {"notes": ["Within 1.5 eV of the Fermi level the density of states, per eV and atom and averaged over about 0.1 eV, is highest (0.34) at +1.00 eV. Within 1.5 eV of the Fermi level it is lowest (0.23) at −0.85 eV.", "The rest of the states lies in shells that aren't named, such as most elements' outer s, or in no orbital, as between the atoms. At the Fermi level it is so large that the named shells are a poor description. Most metals' empty p shells aren't projected on, so their neighbours' counts and shares take in part of that weight."]}, "run_times": {"this_property": ["Our DFT code, r²SCAN single point with density of states (29 atoms, 6×6×6 k-mesh, 10×10×10 k-mesh for the density of states): 89 s on 16 vCPUs (Intel Xeon)."]}}